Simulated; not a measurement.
{"formula": "As", "space_group": "R-3m", "property": "relaxed structure and formation energy", "method": {"name": "r²SCAN+rVV10", "program": "dft", "known_error": "On layered crystals in our tests, it missed measured formation enthalpies by 0.08 eV per atom and volumes by 1.9% on average."}, "notes": ["The hull is built from a list of measured and predicted phases of these elements, in the same method. Most of those were relaxed by a learned potential and then loosely by DFT, which in a few left the potential's cell as it was.", "The states at the Fermi level are averaged over about 0.1 eV.", "The formation energy is relative to grey As."], "structure": {"cell": {"a": 3.76, "c": 10.75}, "sites": [["As", "6c", 0, 0, 0.2259]], "relaxed_in": "r²SCAN+rVV10", "before_relaxation": {"source": "a measured one from the Crystallography Open Database", "space_group": "R-3m", "cell": {"a": 3.76, "c": 10.547}, "sites": [["As", "6c", 0, 0, 0.2271]]}}, "values": {"formation_energy_eV_per_atom": 0.0, "energy_above_hull_meV_per_atom": 0, "cohesive_energy_eV_per_atom": 3.06, "band_gap_eV": 0.0, "states_at_fermi_level_per_eV_per_atom": 0.09, "unenhanced_sommerfeld_coefficient_mJ_per_K2_per_mol_of_atoms": 0.21, "density_g_per_cm3": 5.67, "volume_Å3_per_atom": 21.94, "magnetic_order": "none", "dimensions_of_bonding": 2, "is_polar": false, "nearest_neighbours_Å": {"As–As": 2.52}, "neighbours": {"As": "3 As at 2.52 Å"}}, "measured": ["Measured at 299 K: a = 3.760 Å and c = 10.547 Å (Schiferl and Barrett, Journal of Applied Crystallography, 1969; COD 9009652). The relaxed volume is 1.9% larger. In the measured cell, the relaxed fractional coordinates put every atom within 0.02 Å of its measured place.", "The measured bulk modulus is 41.2 GPa, at room temperature, by x-ray diffraction under pressure, on a single crystal (Ceppatelli et al., Journal of the American Chemical Society, 2026).", "The measured hardness is 1.22 GPa, a Vickers hardness, under 0.98 N, averaging a twofold spread, by microindentation, on grains of the natural mineral (Young, thesis, 1961).", "The measured Debye temperature is 282 K, in the low-temperature limit (quoted by KnowledgeDoor's Elements Handbook).", "The measured heat capacity is 24.6 J/(K·mol of atoms), at 298 K (quoted by the CRC Handbook of Chemistry and Physics, 2000).", "The measured standard entropy is 35.1 J/(K·mol of atoms), at 298 K (quoted by the CRC Handbook of Chemistry and Physics, 2000).", "The measured linear thermal expansion is 44.3 × 10⁻⁶/K, along c, as a mean, from 301 to 473 K, from the lattice parameters (Pawar and Deshpande, Journal of Materials Science, 1970).", "The measured Grüneisen parameter is about 1.5, at room temperature, from the thermal expansion, on single crystals (White, Journal of Physics C: Solid State Physics, 1972).", "The measured highest Raman-active phonon that isn't an LO mode is 256 cm⁻¹, at room temperature, by Raman spectroscopy, on a single crystal (Karn et al., arXiv:2409.11016, 2024).", "The measured work function is 4.72 eV, from the energies of photoelectrons, on a crystalline evaporated film (Apker et al., Physical Review, 1949).", "The measured quadrupole coupling of its As atoms is 45.444 MHz, for ⁷⁵As, at 298 K, by nuclear quadrupole resonance, on a polycrystal (quoted by Vianden, in a table of electric field gradients in metals).", "The measured highest quadrupole resonance of its As atoms is 22.72 MHz, for ⁷⁵As, at room temperature, by pulsed nuclear quadrupole resonance, on a powder (Hill et al., Zeitschrift für Naturforschung A, 1998).", "The measured elastic constants are C₁₁ = 130.2 GPa, C₁₂ = 30.3 ± 2.1 GPa, C₁₃ = 64.3 GPa, C₃₃ = 58.7 GPa, C₄₄ = 22.5 GPa and C₆₆ = 50 GPa, at room temperature, by ultrasonic pulse echo, on a single crystal (Pace, thesis, 1970).", "Measured: Sommerfeld coefficient 0.192 mJ/(K²·mol of atoms).", "Measured: Sommerfeld coefficient 0.194 mJ/(K²·mol of atoms).", "Measured: Sommerfeld coefficient 0.19 mJ/(K²·mol of atoms) (crystalline).", "Measured on As (amorphous): band gap 1.18 eV (300 K).", "Measured: cohesive energy 302.5 kJ/mol, or 3.135 eV per atom (enthalpy of atomisation).", "Measured: cohesive energy 302.5 kJ/mol (atomisation enthalpy).", "Measured: cohesive energy 3.128 eV per atom (enthalpy of atomisation).", "Measured: density 5700 kg/m³, or 5.7 g/cm³ (grey, rhombohedral).", "Measured: density 5.7 g/cm³ (trigonal, 298 K).", "Measured: density 5.73 g/cm³ (grey, trigonal, 298 K).", "Measured on As (γ, yellow, cubic): formation enthalpy 3.5 kcal/mol (298 K, relative to gray alpha As).", "Measured on As (yellow): formation enthalpy 14.6 kJ/mol (relative to gray arsenic).", "Measured on As (yellow): formation enthalpy 15 kJ/mol, or 0.155 eV/atom (298 K).", "Measured: volume 21.30 Å³/atom (4 K, diffraction).", "Measured: volume 21.33 Å³/atom (78 K, diffraction)."], "notes_on_the_results": {"notes": ["DFT reaches this structure both by itself and after a learned potential has taken the relaxation's first steps. No distortion of lower symmetry was looked for, except any that an order of spins or orbitals brings, so the crystal may be unstable against one.", "The strongest bonds, judged by their lengths, form layers, and the shortest contact between those is As–As at 3.17 Å.", "Another structure of this formula, a measured one (COD 9013006) in space group Cmce, lies 1 meV per atom below the crystal, which counts as a tie, and its volume is about 6% larger.", "No moments survive from a start with parallel spins.", "It has no gap, as the valence and conduction bands overlap, by at least 0.63 eV."]}, "run_times": {"relaxation_and_ground_state": ["r²SCAN+rVV10 single point, 2 runs (2 atoms, spin-polarised): 5 s (6×6×6 k-mesh) and 8 s (196 k-points) on 4 vCPUs.", "r²SCAN+rVV10 relaxation, 4 runs (2 atoms): from 12 s (800 k-points, 4 steps) to 74 s (2,048 k-points, 20 steps) on 4 vCPUs, summing to 2.6 min.", "r²SCAN+rVV10 relaxation (2 atoms, 5,488 k-points, 8 steps): 15 s on 16 vCPUs (AMD EPYC).", "r²SCAN+rVV10 single point with band energies, 3 runs (2 atoms, 11×11×11 k-mesh): from 4 s (bands at 57 k-points) to 6 s (bands at 26 k-points) on 4 vCPUs, summing to 15 s.", "r²SCAN+rVV10 single point with band energies (2 atoms, 11×11×11 k-mesh, bands at 1,852 k-points): 12 s on 16 vCPUs (Intel Xeon).", "Together these used 20 vCPU-minutes."]}}